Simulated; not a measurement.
{"formula": "Ca6InO8", "space_group": "Fm-3m", "property": "shifts of the vibrations at Γ with pressure", "method": {"name": "harmonic modes at Γ, from force constants by displacements in r²SCAN, in cells with 2% less and more volume, with the shape and atoms relaxed, in the same magnetic order", "program": "The DFT code, with our own scripts for the modes and their slopes", "known_error": "In our only test on a metal, Sb, the slope was nearly twice the measured one, while in 14 insulators without moments, half of 62 measured slopes, all under 10 cm⁻¹ per GPa, were met within 0.4."}, "notes": ["A Grüneisen parameter is −d ln ν/d ln V, and a slope is that times the frequency over the bulk modulus, both at zero pressure and 0 K.", "In our tests, two codes' Grüneisen parameters differed by up to 0.15 for lines above 170 cm⁻¹, and mostly by up to 0.4 for those from 90 to 150, and none under 90 was compared. For a line near 90 cm⁻¹ that pressure softens fast, they were −5.9 and −4.4.", "In our tests on 20 non-magnetic metals in r²SCAN, 1.5 times the k-points along each axis changed the highest line's Grüneisen parameter by 3% or less in 18, and by 10 and 14% in the other two.", "The k-points can move a metal's low modes far: in our tests a denser mesh raised one by half in one metal, and made a large imaginary one real in another.", "The remaining notes are on the crystal's structure and ground state.", "r²SCAN can give a metal moments that are too large, or that the real one lacks, and can choose the wrong order."], "caution": "Some of these results are doubtful; see the notes after them.", "values": {"highest_mode_slope_cm-1_per_GPa": 2.5, "highest_mode_gruneisen_parameter": 0.53, "least_gruneisen_parameter_of_modes_from_50_cm-1": 0.2, "modes": [{"frequency_cm-1": 132, "symmetry": "T2u", "allowed_in": "neither Raman nor infrared", "gruneisen_parameter": 1.4, "slope_cm-1_per_GPa": 1.7, "kinetic_energy_and_motion": "Ca 95%"}, {"frequency_cm-1": 154, "symmetry": "T1u", "allowed_in": "infrared", "gruneisen_parameter": 0.2, "slope_cm-1_per_GPa": 0.3, "kinetic_energy_and_motion": "In 57%, Ca 32%"}, {"frequency_cm-1": 193, "symmetry": "T2u", "allowed_in": "neither Raman nor infrared", "gruneisen_parameter": 1.24, "slope_cm-1_per_GPa": 2.3, "kinetic_energy_and_motion": "Ca 88%"}, {"frequency_cm-1": 193, "symmetry": "Eu", "allowed_in": "neither Raman nor infrared", "gruneisen_parameter": 2.04, "slope_cm-1_per_GPa": 3.8, "kinetic_energy_and_motion": "Ca 100%"}, {"frequency_cm-1": 260, "symmetry": "T1u", "allowed_in": "infrared", "gruneisen_parameter": 1.48, "slope_cm-1_per_GPa": 3.7, "kinetic_energy_and_motion": "Ca 96%"}, {"frequency_cm-1": 294, "symmetry": "T1u", "allowed_in": "infrared", "gruneisen_parameter": 1.7, "slope_cm-1_per_GPa": 4.8, "kinetic_energy_and_motion": "Ca 68%, O 24%"}, {"frequency_cm-1": 307, "symmetry": "T1u", "allowed_in": "infrared", "gruneisen_parameter": 2.31, "slope_cm-1_per_GPa": 6.8, "kinetic_energy_and_motion": "Ca 52%, O 48%"}, {"frequency_cm-1": 315, "symmetry": "T1g", "allowed_in": "neither Raman nor infrared", "gruneisen_parameter": 2.23, "slope_cm-1_per_GPa": 6.7, "kinetic_energy_and_motion": "O 100%; turns InO₆ groups"}, {"frequency_cm-1": 316, "symmetry": "Eg", "allowed_in": "Raman", "gruneisen_parameter": 0.7, "slope_cm-1_per_GPa": 2.1, "kinetic_energy_and_motion": "O 100%; stretches In–O antisymmetrically"}, {"frequency_cm-1": 322, "symmetry": "T2u", "allowed_in": "neither Raman nor infrared", "gruneisen_parameter": 2.51, "slope_cm-1_per_GPa": 7.7, "kinetic_energy_and_motion": "O 84%, Ca 16%; bends InO₆ groups"}, {"frequency_cm-1": 325, "symmetry": "T2g", "allowed_in": "Raman", "gruneisen_parameter": 1.93, "slope_cm-1_per_GPa": 6.0, "kinetic_energy_and_motion": "O 100%"}, {"frequency_cm-1": 343, "symmetry": "T1u", "allowed_in": "infrared", "gruneisen_parameter": 1.45, "slope_cm-1_per_GPa": 4.8, "kinetic_energy_and_motion": "O 92%"}, {"frequency_cm-1": 387, "symmetry": "A2u", "allowed_in": "neither Raman nor infrared", "gruneisen_parameter": 0.96, "slope_cm-1_per_GPa": 3.5, "kinetic_energy_and_motion": "Ca 100%"}, {"frequency_cm-1": 421, "symmetry": "T1u", "allowed_in": "infrared", "gruneisen_parameter": 0.75, "slope_cm-1_per_GPa": 3.0, "kinetic_energy_and_motion": "O 97%; stretches In–O antisymmetrically"}, {"frequency_cm-1": 477, "symmetry": "T2g", "allowed_in": "Raman", "gruneisen_parameter": 1.16, "slope_cm-1_per_GPa": 5.3, "kinetic_energy_and_motion": "O 100%; bends InO₆ groups"}, {"frequency_cm-1": 484, "symmetry": "A1g", "allowed_in": "Raman", "gruneisen_parameter": 0.53, "slope_cm-1_per_GPa": 2.5, "kinetic_energy_and_motion": "O 100%; stretches In–O symmetrically"}], "bulk_modulus_GPa": 105}, "structure": {"cell": {"a": 9.539}, "sites": [["Ca", "24d", 0, 0.25, 0.25], ["In", "4a", 0, 0, 0], ["O", "8c", 0.25, 0.25, 0.25], ["O", "24e", 0.2278, 0, 0]], "relaxed_in": "r²SCAN", "starting_structure": "a calculated one from the Alexandria database"}, "ground_state": {"method": "r²SCAN", "program": "dft", "energy_above_hull_meV_per_atom": 80, "magnetic_order": "ferromagnetic", "kind_of_order_is_decided_in_this_method": false}, "notes_on_the_results": {"notes": ["If it's really a metal, free electrons largely hide the infrared lines.", "A separate calculation of its harmonic spectrum, by frozen waves, found no imaginary mode at its own wavevectors.", "The remaining notes are on the crystal's structure and ground state.", "The magnetic order is undecided, since the lowest states are too close to rank with confidence.", "The ground state's Fermi level lies about 0.2 eV below a gap of about 3.8 eV, with 1 hole between them for every 15 atoms. The crystal's carriers and moments are those of holes in its anions' p bands. A functional without exact exchange spreads such holes too far, and so can a hybrid on the same symmetric structure. A real crystal would probably trap them, on single anions or in bonds between two, and not be a magnetic metal."]}, "run_times": {"this_property": ["r²SCAN relaxation in a fixed cell, 3 runs (15 atoms, 432 k-points, spin-polarised): from 12 s to 13 s (both of those: 3 steps) on 16 vCPUs (AMD EPYC), summing to 38 s.", "r²SCAN finite-difference Γ-point phonons with their ground state, 3 runs (15 atoms, 432 k-points, spin-polarised): 7.6 to 8.6 min each on 16 vCPUs (Intel Xeon), summing to 24 min.", "Together these used 6.5 vCPU-hours."]}}